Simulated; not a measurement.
{"formula": "Mg3NbCo8", "space_group": "P3m1", "property": "orbital make-up of the electronic states", "method": {"name": "r²SCAN, with Löwdin's projections of the states", "program": "our DFT code", "known_error": "In our tests on 61 crystals, our DFT code and VASP agreed within 0.05 eV on a centre and 1 point on a share nine times in ten, but another choice of orbitals often changes a share by 10 to 60% of itself, and typically moves a centre by 0.1 eV, or by 0.3 for an early metal's d and 0.7 for a metal's p."}, "notes": ["Our DFT code projects the states on free atoms' orbitals, made orthogonal by Löwdin's method, and our own script averages over energy, so counts and shares are approximate.", "A shell's centre is the mean energy of the middle 80% of its filled states, over all its element's atoms, and its marks are the means around their 10% and 90% points. Its count includes its share of the bonds, so a formally empty shell has one too.", "Energies are from the Fermi level, and states are counted down to −12 eV, or −17 for Nb 4d. A shell may have gaps between its marks, so its centre is a mean and needn't be a level. Weight in a distant band can pull a mark far out, and the centre too.", "Densities of states are of both spins, and are converged to about 5%, except beside narrow peaks and in dips. Those at the Fermi level are averaged over about 0.1 eV, so beside a steep edge they take in its tail.", "The rest of the states lies in shells that aren't named, such as most elements' outer s, or in no orbital, as between the atoms. Most metals' empty p shells aren't projected on, so their neighbours' counts and shares take in part of that weight.", "The remaining notes are on the crystal's structure and ground state.", "r²SCAN puts the magnetic metals Cr, Fe and Co too low in energy beside many of their compounds, so one that has been made can seem unstable, most of all where that element is among its competing phases.", "r²SCAN can give a metal moments that are too large, or that the real one lacks, and can choose the wrong order."], "structure": {"cell": {"a": 4.805, "c": 7.821}, "sites": [["Mg", "1a", 0, 0, 0], ["Mg", "1a", 0, 0, 0.3738], ["Mg", "1b", "1/3", "2/3", 0.4903], ["Nb", "1b", "1/3", "2/3", 0.8666], ["Co", "1c", "2/3", "1/3", 0.4368], ["Co", "1c", "2/3", "1/3", 0.9321], ["Co", "3d", 0.4977, 0.5023, 0.1804], ["Co", "3d", 0.8368, 0.1632, 0.6863]], "relaxed_in": "r²SCAN", "starting_structure": "a calculated one from the Alexandria database"}, "values": {"filled_shells": {"Nb 4d": {"electrons_per_atom": 4.6, "centre_eV": -2.6, "lower_mark_eV": -4.9, "upper_mark_eV": -0.5}, "Co 3d": {"electrons_per_atom": 7.8, "centre_eV": -2.77, "lower_mark_eV": -4.5, "upper_mark_eV": -1.0}}, "states_at_the_fermi_level_per_eV_per_atom": 0.88, "mean_states_per_eV_per_atom_in_ranges_from_the_fermi_level": {"−1.5 to 0 eV": 0.79, "−0.3 to 0 eV": 0.72, "0 to 0.3 eV": 0.94, "0 to 1.5 eV": 0.99}, "shares_at_the_fermi_level_percent": {"Co 3d": 74, "Nb 4d": 10, "the rest": 15}, "states_at_the_fermi_level_per_eV_per_atom_of_its_element": {"Nb 4d": 1.08, "Co 3d": 0.98}}, "ground_state": {"method": "r²SCAN", "program": "our DFT code", "energy_above_hull_meV_per_atom": 15, "magnetic_order": "ferromagnetic"}, "notes_on_the_results": {"notes": ["Within 1.5 eV of the Fermi level the density of states, per eV and atom and averaged over about 0.1 eV, is highest (1.18) at −1.45 eV. Within 1.5 eV of the Fermi level it is lowest (0.62) at −0.65 eV."]}, "run_times": {"this_property": ["Our DFT code, r²SCAN single point with density of states (12 atoms, 405 k-points, 2,304-point k-mesh for the density of states, spin-polarised): 2.0 min on 16 vCPUs (AMD EPYC)."]}}